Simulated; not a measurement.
{"formula": "Mg6GeO8", "space_group": "Fm-3m", "property": "point defect", "of": {"defect": "interstitial H"}, "method": {"name": "DD-RSH-CAM supercell at one k-point, with the atoms held where r²SCAN left them after a search in PBEsol, and corrected for its size", "program": "VASP 6.6.1, with our DFT code for the band gap and the permittivities, and pydefect 0.10.1 for the correction", "known_error": "This sort of defect wasn't checked systematically, but donors' levels deeper than 0.1 eV were 0.4 eV from measured ones on average, and anion vacancies' 0.2 eV."}, "notes": ["Charges from +1 to −1 were calculated, in a supercell of 90 atoms whose images lie 10.3 Å apart. There, at one mean-value k-point, away from Γ, VASP relaxed eleven defect structures with PBEsol, and then, with r²SCAN, the best at each charge that the defect held. A relaxation stops, often at its first step in the second functional, once it is predicted to gain under 4 meV more in the first or 8 meV in the second, and that gain is counted. One that runs out of steps may have up to 50 meV left. The size correction (after Kumagai and Oba) uses a static permittivity of 8.7.", "VASP then ran DD-RSH-CAM on four of the defect's structures and on the perfect cell, with the atoms held. Those are the states that were stable in r²SCAN or might become so, and the hybrid hasn't tested any other charge. The valence-band top is the perfect cell's highest level, moved by r²SCAN's step from its k-point to the true top, and the gap of 8.3 eV is DD-RSH-CAM's by our DFT code. DD-RSH-CAM's share of exact exchange falls from 100% at short range to 33% at long range, which is the inverse of the crystal's electronic permittivity, and is half way between at 0.3 Å.", "Only its likeliest places were calculated, so a lower one may have been missed. Only the nearest neighbours are listed, so longer bonds may be left out.", "In our tests on nine oxides of Zn, Cd or main-group metals, DD-RSH-CAM's gap was always wider than the measured one, by 0.7 eV on average. So this gap may be too wide, and levels may lie nearer one edge or both than is given.", "The remaining notes are on the crystal's structure and ground state.", "The gap in r²SCAN is typically 20 to 30% too narrow, by our tests."], "caution": "Some of these results are doubtful; see the notes after them.", "structure": {"cell": {"a": 8.386}, "sites": [["Mg", "24d", 0, 0.25, 0.25], ["Ge", "4a", 0, 0, 0], ["O", "8c", 0.25, 0.25, 0.25], ["O", "24e", 0.2274, 0, 0]], "relaxed_in": "r²SCAN", "starting_structure": "a calculated one from the Alexandria database"}, "values": {"host_band_gap_eV": 8.28, "stable_charges": [1, -1], "transition_levels": [{"charges": "+1/-1", "above_valence_band_eV": 6.87, "below_conduction_band_eV": 1.4}]}, "ground_state": {"method": "r²SCAN", "program": "our DFT code", "energy_above_hull_meV_per_atom": 11, "magnetic_order": "none"}, "notes_on_the_results": {"notes": ["As the Fermi level rises through the gap, the defect's charge goes from +1 to −1. (+1/−1) lies 6.87 eV above the valence-band top and 1.40 eV below the conduction-band bottom. It takes more than one electron at once (negative U), and there the charge 0 lies 0.13 eV higher.", "Counting from the valence-band top, the study from r²SCAN's energies, in HSE06's gap of 6.2 eV, has (+1/−1) at 5.18 eV. That puts (+1/−1) 1.00 eV below HSE06's conduction-band bottom.", "At a charge of +1, it has 1 O at 0.96 Å. At a charge of −1, it has 1 O at 0.96 Å, and one O atom has moved 0.8 Å towards it.", "At a charge of 0, DD-RSH-CAM leaves a force of 0.7 eV/Å, net of any in the perfect cell, on an atom of a localised state that misses being stable by 0.13 eV, so that state might gain up to some tenths of an eV by relaxing.", "In r²SCAN the lowest state at a charge of −1 came from the proton's own structure, and lies 0.79 eV below the best from the other starting structures. From +1 to that state the H stays bonded to O, and one Ge–O bond lengthens from 1.87 to 2.14 Å."]}, "run_times": {"this_property": ["Our DFT code, r²SCAN DFPT permittivity and Born charges with their ground state (15 atoms, 4×4×4 k-mesh, further k-points of its own for the field's response): 17 s on 4 vCPUs (Intel Xeon).", "Our DFT code, RPA@r²SCAN dielectric matrix at one q-point with its ground state (15 atoms, 4 k-points, 1,324 empty bands, 150 eV screening cutoff): 11 s on 16 vCPUs (AMD EPYC).", "Our DFT code, DD-RSH-CAM single point (15 atoms, 4×4×4 k-mesh): 14 s on 16 vCPUs (AMD EPYC).", "Our DFT code, DD-RSH-CAM's screened stand-in single point with band energies (15 atoms, 4×4×4 k-mesh, bands at 1 k-point): 19 s on 16 vCPUs (AMD EPYC).", "Our DFT code, r²SCAN single point (15 atoms, 4×4×4 k-mesh): 4 s on 4 vCPUs (AMD EPYC).", "Our DFT code, HSE06 single point with band energies (15 atoms, 4×4×4 k-mesh, bands at 1 k-point): 19 s on 16 vCPUs (AMD EPYC).", "Our DFT code, r²SCAN single point with band energies (15 atoms, 5×5×5 k-mesh, bands at 4 k-points): 4 s on 4 vCPUs (AMD EPYC).", "Our DFT code, r²SCAN DFPT Γ-point phonons, permittivity and Born charges with their ground state (15 atoms, 4×4×4 k-mesh, further k-points of its own for the field's response): 16 s on 16 vCPUs (AMD EPYC).", "pydefect, finite-size charge corrections, 15 runs: 2 to 3 s each on 4 vCPUs (AMD EPYC), summing to 43 s.", "Its runs, timed or not, include those on the perfect crystal, and the semilocal search for the defect's structures."]}}